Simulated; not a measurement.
{"step": "NbI5* + Si* → NbI4* + SiI*", "covered_by": "Si*, 21 in the cell, or 13.7 a nm²", "face": "NbSi₂(10-12)", "about": "Part of a network of reactions for the thermal atomic layer deposition of NbSi2 on itself. The slab was cut from the crystal at rev-vdW-DF2's lattice (a = 4.810, c = 6.607 Å), and is 7.6 Å thick, with its lowest 52% of atoms held and Si outermost. In rev-vdW-DF2 it had the lowest surface energy, by only 1 to 3%, of 24 endings of 6 low-index faces that aren't polar, each in its smallest cell, at chemical potentials midway between those of the film's equilibria with its two neighbouring solids. In rev-vdW-DF2's tests of this slab with Cl, CO and an adatom, a finer k-mesh than the energies' moved an energy of adsorption by up to 0.006 eV (0.5%), a wider cell (where the site was the same) by 0.01 eV (1.0%), and more held layers by 0.03 eV (2.5%), where the percentages are of those energies' mean size.", "method": "Plane-wave PAW DFT in our DFT code. rev-vdW-DF2 made the structures and vibrations, from starts that learned potentials proposed, and r²SCAN+rVV10, optB88-vdW and RPBE are single points on those structures. optB88-vdW is close kin to rev-vdW-DF2, so their agreement shows little. RPBE has no dispersion, so it binds large fragments too weakly, to the slab and to each other. A star marks what is adsorbed. Energies are electronic, with no zero-point energy unless they say so. PET-MAD ran with D3 dispersion. The slab is Nb27Si60, with its lowest 45 atoms held, in a cell of 1.53 nm² by 27.5 Å, with a dipole correction. Its k-mesh is 2×2 shifted for structures and 3×3 shifted for energies, which are extrapolated from a Gaussian smearing of 0.2 eV. Each energy had a search for lower electronic states. rev-vdW-DF2's also tested for a magnet, and the other methods have spin only where it found one. In a bond or a structure the slab's atoms are marked (s) and the layer's (l), and z is from the slab's highest atom under the layer alone. Atoms count as bonded within 1.22 times the sum of their covalent radii plus 0.1 Å, and hollows of different stacking aren't told apart. Wavenumbers are with the slab held still, so by the reduced mass the stretch of a bond to one of its atoms is too low, by up to about half where that atom is much the lighter. The layer is held still too, so the stretch of a heavy atom's bond to one of its light atoms can be several times too low. The layer serves as the surface. Its atoms stay near their places in the lowest arrangement found in which all touch the slab, and none of the slab's moves by over about 1.8 Å. Each energy is taken against that layer alone. Whatever the equation names is added to the whole layer. Whether such a layer would form, or last at a process's temperature, isn't tested here. Each reactant and product is at its lowest found, in a cell of its own with the whole layer.", "the_layer_alone_in_rev-vdW-DF2": {"copies_by_their_bonds": {"Si to 1 Nb and 1 Si": 9, "Si to 1 Si": 4, "Si to 2 Nb and 2 Si": 2, "Si to 1 Nb and 3 Si": 2, "Si to 1 Nb and 2 Si": 2, "Si to 2 Nb and 1 Si": 1, "Si to 2 Si": 1}, "contacts_of_bonding_length_between_copies": {"Si–Si": 29}}, "search": "The learned potential PET-MAD began 18 scans and 40 guesses with the bonds half made, and refined the lowest. DFT tried 2 of its lowest paths, and a lower one may exist. Moves between sites are taken to be faster than the step.", "known_errors": ["Against 15 barriers of small molecules on Ru, Rh, Ir and NiAl, derived from measurements (three are those of functionals that match molecular beams, one of them RPBE), the mean absolute error was 0.41 eV (46% of the mean size) in rev-vdW-DF2, 0.50 (55%) in r²SCAN+rVV10, 0.35 (39%) in optB88-vdW and 0.16 (18%) in RPBE. On average rev-vdW-DF2 put the 7 from the gas 0.56 eV (77%) too low, the 5 splittings on the surface 0.29 eV (31%) too low and the 3 recombinations 0.28 eV (22%) too high. In rev-vdW-DF2, 29 differences between them of over 0.2 eV (0.87 on average) were 58% off, and 86% had the right sign. So rev-vdW-DF2 missed our pass mark (0.2 eV and 25%, with differences under 50% off and 85% right in sign). RPBE met it. Trends between faces are barely tested. No measured case had a halogen, a precursor or a large ligand, or was on Mo or a silicide.", "In all 26 whole reactions that were checked against tabulated enthalpies (of metal halides, carbonyls and RuO₄), all four methods put the way from the gaseous precursor to the film too far uphill, by a mean 1.6 to 1.9 eV a molecule (47% to 57% of the mean size). Their spread doesn't show this error, and how it's shared among the steps is unknown.", "That check is of clean faces. Among spectators only two values were checked, water's binding among O on Ru and CO's barrier to burning among O on Rh (with 0.44 of a layer, against the measured 0.5), and the mean absolute error was 0.18 eV (20% of the mean size) in rev-vdW-DF2, 0.33 (37%) in r²SCAN+rVV10, 0.18 (21%) in optB88-vdW and 0.27 (30%) in RPBE. These are too few for a pass.", "A lower arrangement may exist. A fragment that is no step's reactant has seldom had such a start.", "Of 161 random states and tops on covered faces, a search twice as long from another seed found one lower by over 0.1 eV for 29 (18%), by 1.12 eV at most, and only a higher one for 25. It found one for 1 of the 2 that had none.", "In 14 random cases with no spin in the narrower cells, VASP's r²SCAN+rVV10 gave the saddles' heights over their two ends within 0.008 eV of this program's on average (1.0% of their mean size), and 0.04 eV at worst."], "outcome": "The top is a saddle that was converged on DFT's forces, with a negative curvature along its mode. DFT relaxations from its two sides gave the structures before and after it. Those could stop at 0.05 eV/Å, so either may be a shelf and no true minimum. It's the highest point of a path of several stages, not all of which DFT followed.", "top_above_the_reactants_eV": {"covered": {"rev-vdW-DF2": 1.06, "r²SCAN+rVV10": 1.33, "optB88-vdW": 1.17, "RPBE": 1.14, "range": "0.27 eV, 23% of their mean size (0.27 eV without RPBE)"}}, "rates": {"about": "By transition-state theory, at kT/h over the highest in free energy of the top and the two sides, with no tunnelling, diffusion or count of equivalent paths. Where two fragments meet, a constant is per site, and is to be multiplied by both coverages. The adsorbate's atoms vibrate harmonically on a rigid slab, with imaginary modes and those under 50 cm⁻¹ raised to that, which understates the entropy of what is loosely bound. They leave out the layer's own vibrations and the entropy of its arrangements. The products apart have no energy here, so no rise to them is counted.", "°C": [200, 300, 400], "forward": {"rev-vdW-DF2_zero_point_change_to_the_top_eV": -0.01, "rev-vdW-DF2_prefactor_over_the_top_at_300_°C_per_s": "3.1e+12", "log10_rate_constant_per_s": {"rev-vdW-DF2": [1.3, 3.2, 4.6], "r²SCAN+rVV10": [-1.7, 0.8, 2.6], "optB88-vdW": [0.1, 2.3, 3.8], "RPBE": [0.4, 2.5, 4.0], "range": [3.0, 2.4, 2.0], "range_without_RPBE": [3.0, 2.4, 2.0]}}}, "in_rev-vdW-DF2": {"apart": {"NbI5*": "Nb to 3 Si; I to 1 Si (×4)", "Si*": "Si to 3 Si"}, "along_the_path": {"before": {"eV_against_the_top_on_the_structures_mesh": -0.04, "parting_Nb1–I3_Å": 2.81, "forming_I3–Si7_Å": 5.26, "bonded": "Nb to 2 Si; I to 1 Si (×3); Si to 4 Si"}, "top": {"eV_against_the_top_on_the_structures_mesh": 0.0, "parting_Nb1–I3_Å": 2.82, "forming_I3–Si7_Å": 4.51, "bonded": "Nb to 2 Si; I to 1 Si (×3); Si to 4 Si"}, "after": {"eV_against_the_top_on_the_structures_mesh": -0.57, "parting_Nb1–I3_Å": 3.13, "forming_I3–Si7_Å": 2.6, "bonded": "Nb to 3 Si; I to 1 Si; Si to 3 Si"}}, "at_the_top": {"bonds_to_the_slab_Å": {"Nb1–Si(l)": [2.55, 2.73], "I2–Si(l)": [2.81], "I4–Si(l)": [2.66], "I6–Si(l)": [2.95], "Si7–Si(l)": [2.35, 2.36, 2.38], "Si7–Si(s)": [2.67]}, "own_bonds_Å": {"Nb1–I2": 2.8, "Nb1–I3": 2.82, "Nb1–I4": 2.98, "Nb1–I5": 2.83, "Nb1–I6": 2.9}, "bader_charge_e": -0.44, "bader_charges_e": {"Nb1": 1.32, "I2": -0.33, "I3": -0.38, "I4": -0.36, "I5": -0.42, "I6": -0.33, "Si7": 0.06}, "work_function_eV": {"the_layer_alone": 4.68, "with_it": 5.34}, "wavenumbers_cm-1": "5i 27 30 37 56 61 64 69 77 79 88 93 103 109 112 160 178 206 220 286 308", "structure_Å": "Nb1 0.00 0.00 3.96; I2 -1.84 2.07 3.58; I3 2.04 1.71 4.87; I4 1.70 -2.17 5.08; I5 -1.03 0.12 6.59; I6 -1.84 -2.24 3.89; Si7 0.25 4.87 2.21; Si(l) -0.49 -0.53 1.52; Si(l) 1.56 0.72 1.84; Si(l) -1.12 3.27 1.14; Si(l) 2.58 -2.53 2.60; Si(l) -1.32 -3.93 1.52; Si(s) 0.17 4.96 -0.46; Si(l) 2.30 4.98 1.01; Si(l) -0.70 6.79 1.22"}}, "notes": ["The equation's Si* is a further atom on the whole layer, which is often bound more weakly than the layer's own, and its coverage isn't the layer's. Handing the same piece to the layer's own atoms is another step, the plain splitting.", "The clean face's top is no saddle."], "doubts": ["Some of these results are doubtful; see the notes after them."], "notes_on_the_results": {"doubts": ["NbI5* moves an atom of the slab or the layer by 1.3 Å, so it doesn't simply lie on the face as that was cut.", "In rev-vdW-DF2 3 of 6 starts of NbI5* on the clean face didn't stay as they were. The lowest of those became NbI3* + 2 I*, 0.77 eV below the given state, which may be short-lived.", "On PET-MAD 36 of 112 starts of NbI5* on the clean face broke up, so it may split as it lands. Its state is only the lowest that stayed whole.", "Si* moves distant atoms of the slab or the layer by up to 0.57 Å, so its energy may include a change of the face itself.", "The top moves an atom of the slab or the layer by 0.78 Å, so it doesn't simply lie on the face as that was cut.", "Past the top the new bond has formed, but the products are still joined. DFT didn't follow the rest of the way, so the barrier may be too low."]}, "run_times": ["a search for a fragment's layers with the learned potential PET-MAD (120 atoms): 4,608 s on 16 vCPUs (AMD EPYC).", "anneals by molecular dynamics, and relaxations with a learned potential, and not DFT (108 atoms): 109 s on one shared H100.", "relaxations with a learned potential, and not DFT (108 atoms): 1 s on one shared H100.", "rev-vdW-DF2 relaxation of a slab in our DFT code, 5 runs (108 atoms): 69 to 309 s each on 16 vCPUs (AMD EPYC, Intel Xeon).", "rev-vdW-DF2 single point on a slab in our DFT code, with a search for lower electronic states, 4 runs (108 to 115 atoms): 25 to 609 s each on 16 vCPUs (AMD EPYC, Intel Xeon).", "a search for a fragment's poses with the learned potential PET-MAD (114 atoms): 1,259 s on 16 vCPUs (AMD EPYC).", "a search for a step's saddles with the learned potential PET-MAD (115 atoms): 2,813 s on 16 vCPUs (AMD EPYC).", "rev-vdW-DF2 search for a saddle and its ends in our DFT code, with the learned potential PET-MAD choosing the steps, 2 runs (115 atoms): 9,585 to 32,654 s each on 16 vCPUs (Intel Xeon).", "r²SCAN+rVV10 single point on a slab in our DFT code, with a search for lower electronic states, 2 runs (108 to 115 atoms): 284 to 526 s each on 16 vCPUs (Intel Xeon).", "optB88-vdW single point on a slab in our DFT code, with a search for lower electronic states, 2 runs (108 to 115 atoms): 103 to 140 s each on 16 vCPUs (Intel Xeon).", "RPBE single point on a slab in our DFT code, with a search for lower electronic states, 2 runs (108 to 115 atoms): 108 to 109 s each on 16 vCPUs (Intel Xeon).", "rev-vdW-DF2 relaxation of a held top in our DFT code, with the learned potential PET-MAD choosing the steps (115 atoms): 699 s on 16 vCPUs (Intel Xeon).", "rev-vdW-DF2 force constants of an adsorbate by finite differences in our DFT code, 2 runs (115 atoms): 514 to 827 s each on 16 vCPUs (Intel Xeon)."]}